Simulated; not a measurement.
{"formula": "SbOF3", "space_group": "P2_1/c", "property": "one free layer's structure and bands, and the energy to peel it off the crystal", "method": {"name": "r²SCAN+rVV10, with HSE06 for the gap that is marked so", "program": "dft", "known_error": "In our tests its exfoliation energies lay within the wide scatter of measurements for three crystals and 35% under the one measurement for a fourth, the gaps of 11 monolayers were on average a fifth narrower than tunnelling spectra give on a substrate (which itself narrows them), and the ionisation energies of three dichalcogenides were within 0.15 eV of the usual values on a substrate, so that with the narrow gaps their affinities came out 0.4 to 0.6 eV too large, while wide-gap BN's ionisation energy was 1.5 eV too small. Those tests were all without HSE06."}, "notes": ["Here k is in the reciprocal vectors of the layer's cell.", "The layer's other figures leave out spin–orbit coupling.", "The shortest contact between the crystal's layers is F–F.", "The layer was relaxed with about 14 Å of vacuum between its images, keeping its symmetry, and wasn't tested for distortions or unstable vibrations. Its cell is converged to about 0.3% by its stress, with any steps made between relaxations in fixed cells.", "The space group and the ground state are the bulk crystal's, as are the sizes of the errors in the later notes, though their warnings about the method hold for the layer too.", "The remaining notes are on the crystal's structure and ground state.", "The gap of a halide in r²SCAN+rVV10 is typically 25 to 35% too narrow, by our tests."], "caution": "Some of these results are doubtful; see the notes after them.", "values": {"exfoliation_energy_meV_per_Å2": 17.2, "exfoliation_energy_meV_per_atom": 40, "layer_band_gap_eV": 3.46, "layer_gap_is_direct": null, "layer_least_direct_gap_eV": 3.47, "layer_least_direct_gap_at": "Γ", "layer_band_gap_hse06_eV": 4.56, "layer_band_gap_with_spin_orbit_eV": 3.46, "layer_ionisation_energy_eV": 9.72, "layer_electron_affinity_eV": 6.26, "layer_magnetic_order": "none", "layer_thickness_between_outermost_nuclei_Å": 4.36, "layer_strain_when_freed_percent": {"least": -0.1, "greatest": 0.8}, "layer_spacing_in_the_crystal_Å": 5.68, "shortest_contact_between_layers_Å": 2.78}, "structure": {"free_layer": {"layer_group_in_its_standard_setting": "p2_1/b11", "cell": {"a": 4.734, "b": 9.996, "gamma": 90.0}, "columns": ["element", "x", "y", "height_Å"], "atoms": [["Sb", 0.5353, 0.383, -0.861], ["Sb", 0.9647, 0.883, -0.861], ["Sb", 0.0353, 0.117, 0.861], ["Sb", 0.4647, 0.617, 0.861], ["O", 0.2157, 0.0369, -0.691], ["O", 0.2843, 0.5369, -0.691], ["O", 0.7157, 0.4631, 0.691], ["O", 0.7843, 0.9631, 0.691], ["F", 0.714, 0.9383, -2.178], ["F", 0.786, 0.4383, -2.178], ["F", 0.1804, 0.7834, -2.039], ["F", 0.3196, 0.2834, -2.039], ["F", 0.7231, 0.7204, -0.563], ["F", 0.7769, 0.2204, -0.563], ["F", 0.2231, 0.7796, 0.563], ["F", 0.2769, 0.2796, 0.563], ["F", 0.6804, 0.7166, 2.039], ["F", 0.8196, 0.2166, 2.039], ["F", 0.214, 0.5617, 2.178], ["F", 0.286, 0.0617, 2.178]], "relaxed_in": "r²SCAN+rVV10"}, "bulk_crystal": {"cell": {"a": 7.83, "b": 4.695, "c": 10.001, "beta": 133.47}, "sites": [["Sb", "4e", 0.1522, 0.0183, 0.4643], ["O", "4e", 0.1176, 0.7159, 0.1052], ["F", "4e", 0.0993, 0.2492, 0.769], ["F", "4e", 0.3572, 0.7094, 0.9784], ["F", "4e", 0.3812, 0.219, 0.1371]], "relaxed_in": "r²SCAN+rVV10", "starting_structure": "a calculated one from the Alexandria database"}}, "ground_state": {"method": "r²SCAN+rVV10", "program": "dft", "energy_above_hull_meV_per_atom": 59, "magnetic_order": "none"}, "notes_on_the_results": {"notes": ["The layer's gap comes out indirect, with its valence top at a point near k = (0.42, 0.06) and its conduction bottom at Γ, but by under 0.1 eV, too little for the method to settle.", "In HSE06, by the DFT code, at the same positions and without spin–orbit coupling, the layer's gap is 4.56 eV, direct or nearly so. The crystal's gap in HSE06 is 4.16 eV.", "In the DFT code's r²SCAN+rVV10, the layer's gap is 3.46 eV with spin–orbit coupling and 3.46 eV without.", "The remaining notes are on the crystal's structure and ground state.", "The crystal's relaxation moved far from the starting structure.", "Another structure of this formula, one built by analogy with a form of IOF₃, in space group P2_12_12_1, whose strongest bonds, judged by their lengths, form a three-dimensional network, lies 54 meV per atom below the crystal."]}, "run_times": {"this_property": ["r²SCAN+rVV10 single point, 10 runs (20 atoms, 75 k-points): 3 to 8 s each on 16 vCPUs, summing to 52 s.", "r²SCAN+rVV10 single point, 3 runs (20 atoms, cell with vacuum): from 24 s (8 k-points) to 40 s (15 k-points) on 4 vCPUs (Intel Xeon), summing to 93 s.", "r²SCAN+rVV10 relaxation in a fixed cell, 4 runs (20 atoms, 15 k-points, cell with vacuum): from 13 s (5 steps) to 23 s (6 steps) on 16 vCPUs, summing to 73 s.", "r²SCAN+rVV10 single point with band energies, 4 runs (20 atoms, cell with vacuum): from 10 s (12 k-points, bands at 42 k-points) to 20 s (15 k-points, bands at 42 k-points) on 16 vCPUs, summing to 57 s.", "HSE06 single point with band energies (20 atoms, 8 k-points, bands at 3 k-points, cell with vacuum): 50 s on 32 vCPUs (Intel Xeon).", "HSE06 single point with band energies (20 atoms, 24 k-points, bands at 2 k-points): 9 s on 16 vCPUs (AMD EPYC).", "r²SCAN+rVV10+SOC single point with band energies (20 atoms, 8 k-points, bands at 16 k-points, cell with vacuum): 43 s on 16 vCPUs (Intel Xeon).", "Together these used 95 vCPU-minutes."]}}